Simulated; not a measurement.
{"formula": "RbNaS", "space_group": "P4/nmm", "property": "spin–orbit splittings at the band edges", "method": {"name": "r²SCAN with spin–orbit coupling", "program": "dft", "known_error": "In our tests on 11 semiconductors with no atom heavier than tellurium, r²SCAN's split-off energies were typically 5% under the measured ones (in Carrier and Wei, arXiv:cond-mat/0403409), while its gaps are usually too narrow, and its spin splittings have had only one test against measurement (Sakano et al., arXiv:1205.3005)."}, "notes": ["The bands, and so the gap, were made self-consistent with spin–orbit coupling, with no atom moved.", "The crystal has an inversion, which with time reversal keeps every level twofold, so no band's spins are split.", "The remaining notes are on the crystal's structure and ground state.", "The gap in r²SCAN+rVV10 is typically 20 to 30% too narrow, by our tests."], "caution": "The crystal's structure or ground state is in some doubt; see the notes after the results.", "values": {"r²SCAN_gap_without_the_coupling_eV": 3.05, "r²SCAN_gap_with_the_coupling_eV": 3.02, "valence_top_at": "Z", "conduction_bottom_at": "Γ", "valence_spin_splitting_meV": 0, "valence_spin_splitting_coefficient_α_eV_Å": 0, "conduction_spin_splitting_meV": 0, "conduction_spin_splitting_coefficient_α_eV_Å": 0}, "structure": {"origin_choice": 2, "cell": {"a": 4.664, "c": 7.508}, "sites": [["Rb", "2c", 0.25, 0.25, 0.3509], ["Na", "2a", 0.75, 0.25, 0], ["S", "2c", 0.25, 0.25, 0.7943]], "relaxed_in": "r²SCAN+rVV10", "starting_structure": "a measured one from the Crystallography Open Database"}, "ground_state": {"method": "r²SCAN+rVV10", "program": "dft", "energy_above_hull_meV_per_atom": 0, "magnetic_order": "none"}, "notes_on_the_results": {"notes": ["Without the coupling, neither edge is a threefold level that lies clear of the other bands, so no split-off energy is given.", "The remaining notes are on the crystal's structure and ground state.", "Learned potentials relaxed some other structures of this formula and put them higher, and DFT didn't calculate them, so one may still be lower."]}, "run_times": {"this_property": ["r²SCAN single point, 2 runs (6 atoms): 6 s (75 k-points) and 9 s (256 k-points) on 4 vCPUs (AMD EPYC).", "r²SCAN single point with band energies, 3 runs (6 atoms, 75 k-points): from 4 s (bands at 5 k-points) to 10 s (bands at 63 k-points) on 4 vCPUs (AMD EPYC), summing to 22 s.", "r²SCAN+SOC single point with band energies (6 atoms, 75 k-points, with a search for the band edges over many further k-points): 6 s on 16 vCPUs (AMD EPYC).", "Together these used 4.1 vCPU-minutes."]}}